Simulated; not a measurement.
{"material": "amorphous Y₀.₈Zr₀.₂O₁.₆ on 4H-SiC", "family": "amorphous insulators on GaN and silicon carbide", "design": {"channel": "4H-SiC", "host": "Y", "guest": "Zr", "share": 0.2, "nitrogen": 0}, "what": "one cell of amorphous Y₀.₈Zr₀.₂O₁.₆", "formula": "Y32Zr8O64", "method": "Quenched from the melt with the learned potential PET-MAD, which also gave the vibrations, and relaxed with its cell in r²SCAN (our DFT code). The gap with vibrations is from one snapshot, so its difference from the gap at rest is noisy. A gap is at Γ. It passes over one filled level for every 20 anions, and up to as many empty ones that are spread over fewer than ten atoms. The optical permittivity is from r²SCAN in VASP.", "check_against_measurements": {"summary": "Barriers for holes were compared with 18 photoemission values from three groups, mostly of simple oxides on GaN. A change of insulator within one group's values was 0.63 eV off, against 1.03 eV for predicting no change, but among the metal oxides alone it was hardly better than predicting no change. Barriers for electrons failed the same check (1.6 eV off, no better than no change), and oxynitrides, the interface's own dipole and the other properties are unchecked.", "properties": {"barrier for holes": {"bar": "missed, with an error in a change of 0.63 eV, where 0.5 was allowed and predicting no change gives 1.03", "least_change_taken_as_resolved": "0.65 eV"}}, "failed": {"barrier for electrons": "an error in a change of 1.63 eV, against a bar of 0.50 and 1.60 for predicting no change"}}, "known_limit": "Against 12 measured cases on GaN and SiC, ten of this method's conduction edges were within about 0.8 eV, as often high as low. MgO's was about 3 eV too low, and that of an oxide of Al and Ti 1.5 eV too high. So a change in the barrier for electrons between insulators was no better than predicting none.", "caveats": ["By our own rule, a cell is partly crystallised if its cations' strongest Bragg peak is over half a perfect crystal's. Glassy ones have 0.15 to 0.4 of it, and some lie between.", "The hybrid's gaps of these glasses can miss those of real films by about 2 eV either way. Silica's is 9.9 eV against a measured 8.9 (Afanas'ev and Stesmans, 2000), and MgO's barriers on GaN are 2.3 eV for holes and 0.1 for electrons, against a measured 1.2 and 2.8 (Supardan and colleagues, 2019)."], "quench_ps": 13.8, "partly_crystallised": false, "density_g_cm3": 4.992, "optical_permittivity_zz": 3.889, "gap_ev": {"r2scan": 4.195, "hse06": 5.208, "dielectric_dependent_pbe0": 6.013, "dielectric_dependent_pbe0_with_vibrations": 5.422}, "cations": {"Y": {"anions_around": 6.281, "median_bond_angstrom": 2.279}, "Zr": {"anions_around": 5.75, "median_bond_angstrom": 2.1}}, "largest_force_left_ev_angstrom": 0.092, "structure_from_learned_potential": {"lattice_angstrom": [[11.597, 0.0, 0.0], [0.0, 11.597, 0.0], [0.0, 0.0, 11.597]], "sites_fractional": [["O", 0.3407, 0.8243, 0.9756], ["Y", 0.6207, 0.5173, 0.4748], ["Y", 0.3186, 0.7667, 0.414], ["Y", 0.8744, 0.6008, 0.5745], ["O", 0.7319, 0.1497, 0.5745], ["O", 0.956, 0.2516, 0.641], ["O", 0.6874, 0.6162, 0.6344], ["Y", 0.0865, 0.9302, 0.3254], ["Y", 0.0426, 0.7086, 0.1348], ["Zr", 0.4557, 0.7407, 0.88], ["O", 0.3682, 0.5904, 0.8609], ["O", 0.5212, 0.3687, 0.7937], ["Y", 0.2878, 0.1919, 0.3641], ["Y", 0.8382, 0.3109, 0.4921], ["O", 0.8954, 0.6885, 0.2607], ["O", 0.5548, 0.124, 0.8969], ["O", 0.0138, 0.9973, 0.8668], ["O", 0.4009, 0.5358, 0.1095], ["Y", 0.9636, 0.6334, 0.8727], ["O", 0.2236, 0.0398, 0.0137], ["Y", 0.4845, 0.4581, 0.9597], ["Y", 0.6844, 0.1206, 0.7605], ["O", 0.5803, 0.8277, 0.9699], ["O", 0.5091, 0.1324, 0.6574], ["O", 0.9004, 0.1477, 0.4168], ["Zr", 0.5711, 0.2317, 0.5196], ["O", 0.3826, 0.294, 0.2363], ["Zr", 0.1012, 0.7878, 0.5944], ["O", 0.773, 0.2899, 0.8222], ["Y", 0.4183, 0.2106, 0.8107], ["O", 0.8003, 0.4972, 0.4184], ["O", 0.1903, 0.8945, 0.4898], ["Y", 0.8746, 0.896, 0.7675], ["O", 0.9885, 0.7168, 0.4807], ["O", 0.1246, 0.2793, 0.7741], ["O", 0.3189, 0.3302, 0.9271], ["O", 0.1032, 0.7211, 0.9561], ["Y", 0.7191, 0.7112, 0.0074], ["O", 0.7762, 0.0243, 0.8987], ["O", 0.8994, 0.9243, 0.3623], ["O", 0.9644, 0.2738, 0.9548], ["Zr", 0.9507, 0.341, 0.7963], ["Y", 0.7741, 0.2607, 0.0197], ["O", 0.4515, 0.8862, 0.4993], ["Zr", 0.8284, 0.0123, 0.5087], ["O", 0.9658, 0.7335, 0.7092], ["Y", 0.1632, 0.207, 0.9689], ["O", 0.1883, 0.162, 0.5325], ["O", 0.2002, 0.8699, 0.7184], ["Y", 0.6106, 0.006, 0.0308], ["O", 0.667, 0.161, 0.1386], ["O", 0.768, 0.9157, 0.1382], ["Y", 0.5121, 0.9757, 0.3416], ["O", 0.6285, 0.3841, 0.0568], ["O", 0.6944, 0.9809, 0.3781], ["O", 0.8653, 0.7997, 0.9298], ["O", 0.2635, 0.4431, 0.6421], ["O", 0.4583, 0.1387, 0.4196], ["O", 0.2075, 0.6553, 0.5343], ["Y", 0.7789, 0.5254, 0.2299], ["O", 0.8745, 0.4977, 0.7482], ["O", 0.1562, 0.7616, 0.2872], ["O", 0.7317, 0.9236, 0.6448], ["O", 0.9012, 0.1165, 0.1077], ["O", 0.1528, 0.313, 0.1189], ["Y", 0.5653, 0.3065, 0.2213], ["Y", 0.4894, 0.6374, 0.2305], ["Y", 0.2696, 0.4381, 0.205], ["Y", 0.1751, 0.8897, 0.9034], ["O", 0.0601, 0.4715, 0.89], ["O", 0.3213, 0.5817, 0.3369], ["Y", 0.7958, 0.1094, 0.2619], ["Zr", 0.7779, 0.8089, 0.2946], ["O", 0.471, 0.3825, 0.4909], ["Y", 0.2367, 0.4642, 0.8242], ["O", 0.6893, 0.7371, 0.4238], ["Y", 0.3216, 0.9375, 0.1359], ["O", 0.2212, 0.3916, 0.408], ["O", 0.479, 0.0199, 0.1613], ["O", 0.6716, 0.6905, 0.1853], ["Y", 0.127, 0.3362, 0.5692], ["Zr", 0.3439, 0.5016, 0.4989], ["O", 0.882, 0.5811, 0.0435], ["Y", 0.0026, 0.4161, 0.0826], ["O", 0.8483, 0.3587, 0.172], ["O", 0.9999, 0.4639, 0.5147], ["O", 0.275, 0.0857, 0.7692], ["O", 0.4234, 0.8141, 0.2651], ["O", 0.9712, 0.965, 0.61], ["O", 0.4649, 0.6345, 0.5061], ["Y", 0.3591, 0.9643, 0.648], ["O", 0.6795, 0.3715, 0.5878], ["O", 0.6052, 0.6025, 0.8967], ["O", 0.4667, 0.8276, 0.7314], ["Y", 0.6785, 0.4607, 0.7583], ["Y", 0.1007, 0.095, 0.6873], ["Y", 0.5941, 0.7817, 0.5851], ["O", 0.0934, 0.5343, 0.2035], ["O", 0.6762, 0.2512, 0.3734], ["O", 0.5951, 0.4893, 0.288], ["Zr", 0.9092, 0.9709, 0.0269], ["O", 0.0331, 0.8997, 0.1277], ["O", 0.2407, 0.03, 0.284], ["Y", 0.0903, 0.587, 0.3866]]}, "structure_after_r2scan": {"lattice_angstrom": [[11.712, -1.041, -0.04], [-1.041, 11.261, -0.208], [-0.04, -0.208, 11.699]], "sites_fractional": [["O", 0.362, 0.875, 0.9793], ["Y", 0.6105, 0.5216, 0.4595], ["Y", 0.3139, 0.762, 0.3875], ["Y", 0.8823, 0.5918, 0.5928], ["O", 0.7017, 0.1404, 0.5454], ["O", 0.9616, 0.2288, 0.6564], ["O", 0.7434, 0.6806, 0.6481], ["Y", 0.1062, 0.9585, 0.405], ["Y", 0.0527, 0.73, 0.1505], ["Zr", 0.4198, 0.7708, 0.859], ["O", 0.3711, 0.59, 0.8631], ["O", 0.5509, 0.3324, 0.8563], ["Y", 0.3015, 0.2113, 0.3872], ["Y", 0.7978, 0.3192, 0.4535], ["O", 0.9012, 0.6889, 0.2704], ["O", 0.5691, 0.0956, 0.9132], ["O", 0.0453, 0.0044, 0.8746], ["O", 0.4147, 0.5502, 0.119], ["Y", 0.9709, 0.639, 0.885], ["O", 0.2715, 0.0704, 0.0072], ["Y", 0.4796, 0.4704, 0.967], ["Y", 0.6683, 0.0677, 0.7377], ["O", 0.5637, 0.809, 0.9567], ["O", 0.5025, 0.1369, 0.6841], ["O", 0.9099, 0.1854, 0.4071], ["Zr", 0.5469, 0.229, 0.5378], ["O", 0.3669, 0.2981, 0.2312], ["Zr", 0.15, 0.7424, 0.6155], ["O", 0.7534, 0.2634, 0.7814], ["Y", 0.4114, 0.1718, 0.8579], ["O", 0.7955, 0.517, 0.4125], ["O", 0.2211, 0.8806, 0.5232], ["Y", 0.8587, 0.8579, 0.7218], ["O", 0.0249, 0.695, 0.4919], ["O", 0.0916, 0.2568, 0.8381], ["O", 0.3243, 0.3204, 0.9162], ["O", 0.1089, 0.7601, 0.9776], ["Y", 0.7074, 0.7272, 0.9842], ["O", 0.8002, 0.9999, 0.8486], ["O", 0.9207, 0.9283, 0.3764], ["O", 0.8832, 0.3037, 0.9666], ["Zr", 0.9313, 0.3285, 0.8022], ["Y", 0.6939, 0.2656, 0.9666], ["O", 0.4618, 0.8671, 0.4905], ["Zr", 0.8351, 0.0294, 0.4899], ["O", 0.0036, 0.7299, 0.7154], ["Y", 0.1469, 0.1916, 0.0021], ["O", 0.1556, 0.1376, 0.5132], ["O", 0.2704, 0.8046, 0.7482], ["Y", 0.5785, 0.9847, 0.0572], ["O", 0.6878, 0.1651, 0.1246], ["O", 0.7546, 0.9308, 0.0947], ["Y", 0.5447, 0.9963, 0.3574], ["O", 0.6314, 0.3997, 0.0774], ["O", 0.7321, 0.988, 0.3303], ["O", 0.8671, 0.7925, 0.9013], ["O", 0.2204, 0.4055, 0.6401], ["O", 0.4247, 0.0959, 0.4631], ["O", 0.2426, 0.6353, 0.5384], ["Y", 0.7603, 0.5247, 0.2041], ["O", 0.8698, 0.4905, 0.7563], ["O", 0.1868, 0.8273, 0.2739], ["O", 0.7314, 0.9295, 0.6111], ["O", 0.968, 0.1225, 0.0834], ["O", 0.154, 0.3563, 0.0932], ["Y", 0.5441, 0.2827, 0.2136], ["Y", 0.5211, 0.6632, 0.2464], ["Y", 0.2751, 0.4515, 0.2198], ["Y", 0.2006, 0.9134, 0.889], ["O", 0.0572, 0.4797, 0.8841], ["O", 0.3728, 0.5869, 0.3624], ["Y", 0.8435, 0.1568, 0.214], ["Zr", 0.8214, 0.8402, 0.2439], ["O", 0.4406, 0.3512, 0.4962], ["Y", 0.2229, 0.4344, 0.8277], ["O", 0.6282, 0.7119, 0.409], ["Y", 0.3062, 0.9674, 0.1631], ["O", 0.2169, 0.3788, 0.4004], ["O", 0.4773, 0.0692, 0.1977], ["O", 0.6964, 0.6971, 0.1667], ["Y", 0.0747, 0.303, 0.5152], ["Zr", 0.3329, 0.4929, 0.5221], ["O", 0.9025, 0.5798, 0.0552], ["Y", 0.9986, 0.4265, 0.0819], ["O", 0.8788, 0.3727, 0.2391], ["O", 0.9652, 0.4381, 0.5109], ["O", 0.2665, 0.0576, 0.7529], ["O", 0.4436, 0.8377, 0.2539], ["O", 0.9631, 0.9772, 0.601], ["O", 0.4842, 0.5833, 0.5888], ["Y", 0.3799, 0.9671, 0.628], ["O", 0.6706, 0.3879, 0.5782], ["O", 0.6333, 0.5749, 0.8857], ["O", 0.5073, 0.875, 0.7299], ["Y", 0.6769, 0.4487, 0.7579], ["Y", 0.0927, 0.1081, 0.7043], ["Y", 0.5866, 0.7705, 0.5819], ["O", 0.1076, 0.5599, 0.2166], ["O", 0.623, 0.2392, 0.373], ["O", 0.5878, 0.4817, 0.283], ["Zr", 0.9039, 0.9728, 0.9851], ["O", 0.951, 0.877, 0.1327], ["O", 0.2093, 0.0657, 0.2808], ["Y", 0.99, 0.5531, 0.3594]]}, "run_times": ["r²SCAN and HSE06 on the channel's crystal in our DFT code (8 atoms): 8 s on 16 vCPUs (Intel Xeon).", "melt, quench and vibrations of the glass with PET-MAD, 6 runs (104 atoms): 812 to 2,100 s each on 4 vCPUs (AMD EPYC, Intel Xeon).", "r²SCAN relaxation of the glass in our DFT code, 6 runs (104 atoms): 89 to 534 s each on 16 vCPUs (AMD EPYC).", "levels of the glass in our DFT code, once with HSE06 and twice with dielectric-dependent PBE0, 6 runs (104 atoms): 220 to 393 s each on 16 vCPUs (AMD EPYC).", "melt and quench of the insulator on the channel with PET-MAD, 10 runs (271 atoms): 787 to 5,941 s each on 16 vCPUs (AMD EPYC, Intel Xeon).", "r²SCAN relaxation of the stack in our DFT code, 10 runs (367 atoms): 215 to 687 s each on 16 vCPUs (AMD EPYC, Intel Xeon)."]}